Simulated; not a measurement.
{"formula": "NaCuGaF6", "space_group": "P-31c", "property": "band gap", "method": {"name": "HSE06, without phonons or spin–orbit coupling", "program": "dft", "known_error": "In our tests on 44 magnetic insulators of 3d metals, HSE06 missed the measured gap, mostly an edge of absorption, by 0.7 eV on average, and was usually too wide."}, "notes": ["The least direct gap is taken within one spin.", "HSE06's band edges were sought on its k-mesh, at points where the ground state's bands lie at or near their edges, and where its own levels pointed to a narrower gap. So a place that symmetry doesn't fix is usually taken from those bands, and is only rough.", "Excitations within a partly filled d shell can absorb light far below this gap.", "Coordinates of k are in the reciprocal axes of the conventional cell.", "The remaining notes are on the crystal's structure and ground state.", "r²SCAN can choose the wrong magnetic order, or give one to a crystal that really has none."], "caution": "The crystal's structure or ground state is in some doubt; see the notes after the results.", "structure": {"cell": {"a": 5.182, "c": 9.656}, "sites": [["Na", "2b", 0, 0, 0], ["Cu", "2c", "1/3", "2/3", 0.25], ["Ga", "2d", "2/3", "1/3", 0.25], ["F", "12i", 0.0183, 0.371, 0.6414]], "relaxed_in": "r²SCAN", "starting_structure": "a calculated one from the Alexandria database"}, "values": {"band_gap_eV": 4.46, "gap_type": "indirect, but nearly direct", "valence_top_at": "Γ", "conduction_bottom_at": "near k = (0.45, −0.23, 0.47)", "least_direct_gap_eV": 4.49, "least_direct_gap_at": "near k = (0.39, −0.19, 0.5)", "sizes_of_the_largest_moments_within_atomic_spheres_μB": {"Cu": 0.83}}, "ground_state": {"method": "r²SCAN", "program": "dft", "energy_above_hull_meV_per_atom": 18, "band_gap_eV": 1.14, "magnetic_order": "ferromagnetic", "kind_of_order_is_decided_in_this_method": false}, "notes_on_the_results": {"notes": ["Both edges belong to the minority spin.", "The remaining notes are on the crystal's structure and ground state.", "The magnetic order is undecided, since the lowest states are too close to rank with confidence.", "A distortion to a lower symmetry strains the crystal by up to 2.4% and shifts atoms by up to 0.08 Å, which is averaged out in the structure that is given."]}, "run_times": {"this_property": ["HSE06 single point with band energies (18 atoms, 32 k-points, bands at 2 k-points, spin-polarised): 73 s on 16 vCPUs (Intel Xeon)."]}}